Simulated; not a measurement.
{"formula": "MgZn7Se8", "space_group": "F-43m", "property": "point defect", "of": {"defect": "F on Se's site", "site": ["Se", "16e", 0.128, 0.128, 0.128]}, "method": {"name": "HSE06 supercell at one k-point, with the atoms relaxed from where r²SCAN left them after a search in PBEsol, and corrected for its size, with r²SCAN's changes of energy in a larger supercell of 128 atoms", "program": "VASP 6.6.1, with our DFT code for the band gap and the permittivities, and pydefect 0.10.1 for the correction", "known_error": "Twenty donors' levels were 0.13 eV from measured ones on average, but the eight deeper than 0.1 eV were 0.3 off and the worst 1.2; those tests had no larger supercell and no relaxation in the hybrid."}, "notes": ["Only the nearest neighbours are listed, so longer bonds may be left out. An element's sites are numbered in the order in which the structure lists them.", "The remaining notes are on the crystal's structure and ground state.", "The gap in r²SCAN is typically 20 to 30% too narrow, by our tests."], "caution": "Some of these results are doubtful; see the notes after them.", "structure": {"cell": {"a": 11.402}, "sites": [["Mg", "4a", 0, 0, 0], ["Zn", "4b", 0.5, 0.5, 0.5], ["Zn", "24g", 0, 0.25, 0.25], ["Se", "16e", 0.128, 0.128, 0.128], ["Se", "16e", 0.6251, 0.6251, 0.6251]], "relaxed_in": "r²SCAN", "starting_structure": "an ordered model of a disordered alloy, made by putting other elements into a structure from the Materials Project or the Crystallography Open Database and relaxing it with the learned potential PET-OMat"}, "values": {"host_band_gap_eV": 2.49, "stable_charges": [1, -1], "transition_levels": [{"charges": "+1/-1", "above_valence_band_eV": 2.2, "below_conduction_band_eV": 0.29}]}, "ground_state": {"method": "r²SCAN", "program": "our DFT code", "energy_above_hull_meV_per_atom": 9, "magnetic_order": "none"}, "notes_on_the_results": {"notes": ["Charges from +1 to −1 were calculated, in a supercell of 64 atoms whose images lie 11.4 Å apart. There, at one mean-value k-point, away from Γ, VASP relaxed 20 defect structures with PBEsol, and then, with r²SCAN, the best at each charge that the defect held. A relaxation stops, often at its first step in the second functional, once it is predicted to gain under 4 meV more in the first or 8 meV in the second, and that gain is counted. One that runs out of steps may have up to 50 meV left. The size correction (after Kumagai and Oba) uses a static permittivity of 9.1. Each of two sites of Se had its own search through the charges. The numbers here are for the site Se1, on which the defect costs least in r²SCAN, to within 0.05 eV, at a charge of −1.", "VASP then relaxed the perfect cell and three of the defect's structures in HSE06, on the same lattice. The perfect cell's atoms hardly moved. The valence-band top is the perfect cell's highest level, moved by r²SCAN's step from its k-point to the true top, and the gap of 2.5 eV is HSE06's by our DFT code.", "With r²SCAN, VASP also relaxed the states that are stable or nearly so in a larger supercell, of 128 atoms whose images lie 16.1 Å apart, and corrected them likewise. That changed their energies by +0.03 eV at +1, +0.01 eV at 0 and −0.01 eV at −1. HSE06 wasn't run in that cell, and its energies at those charges are given the same changes.", "As the Fermi level rises through the gap, the defect's charge goes from +1 to −1. (+1/−1) lies 2.20 eV above the valence-band top and 0.29 eV below the conduction-band bottom. It takes more than one electron at once (negative U), and there the charge 0 lies 0.27 eV higher by a hydrogen-like estimate.", "Counting from the valence-band top, the study from r²SCAN's energies, in the same gap, has (+1/−1) at 2.07 eV.", "At a charge of +1, it has 1 Mg at 1.89 Å and 1 Zn at 2.06 Å, where Se had 3 Zn at 2.45 Å and 1 Mg at 2.53 Å (of which 2 Zn are now 3.36 Å away), and lies 0.6 Å off the site. At a charge of −1, it has 1 Mg at 1.86 Å and 1 Zn at 1.98 Å, where Se had 3 Zn at 2.45 Å and 1 Mg at 2.53 Å (of which 2 Zn are now 2.92 to 3.06 Å away), and lies 1.3 Å off the site, and one Zn atom has moved 0.9 Å towards the defect's site.", "The defect's own relaxation in HSE06 gained 0.02 eV at +1, 0.02 eV at 0 and 0.01 eV at −1.", "The levels on the other site are only for information, and are from r²SCAN's energies in the first supercell, counted from HSE06's valence-band top. On Se2 it costs 0.69 eV more in mid-gap, and has (+1/−1) at 2.08 eV.", "HSE06 often makes so wide a gap too narrow, by a few tenths of an eV or, in the widest, by over 2 eV, so levels may lie further from one edge or both than is given, and one just inside the true gap may be missed."]}, "run_times": {"this_property": ["Our DFT code, r²SCAN single point (16 atoms, 3×3×3 k-mesh): 11 s on 4 vCPUs (AMD EPYC).", "Our DFT code, HSE06 single point with band energies (16 atoms, 3×3×3 k-mesh, bands at 1 k-point): 47 s on 16 vCPUs (AMD EPYC).", "Our DFT code, r²SCAN single point with band energies (16 atoms, 4×4×4 k-mesh, bands at 4 k-points): 15 s on 4 vCPUs (AMD EPYC).", "Our DFT code, r²SCAN DFPT Γ-point phonons, permittivity and Born charges with their ground state (16 atoms, 4×4×4 k-mesh, further k-points of its own for the field's response): 81 s on 16 vCPUs (AMD EPYC).", "pydefect, finite-size charge corrections, 22 runs: 2 to 4 s each on 4 vCPUs (AMD EPYC), summing to 52 s.", "Its runs, timed or not, include those on the perfect crystal, and the semilocal search for the defect's structures."]}}